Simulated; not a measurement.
{"formula": "LuVO4", "space_group": "I4_1/amd", "property": "relaxed structure and ground state", "method": {"name": "HSEsol", "program": "dft", "in_general": "The crystal is relaxed with density functional theory in a plane-wave PAW code, using HSEsol, a hybrid of PBEsol with a quarter of exact exchange at short range, with spin. DFT starts from a learned potential's guess (PET-MAD or PET-OMat) where that lies near the starting structure, and from the starting structure too where the guess goes far. A few collinear magnetic orders are tried wherever a moment survives, and the relaxation keeps the starting symmetry unless such an order lowers it. All this is at 0 K, for perfectly ordered crystals, without zero-point energy, spin–orbit coupling, a Hubbard U or long-range dispersion forces. Here r²SCAN relaxes each crystal first and searches its magnetic orders. HSEsol then relaxes it again on a coarser k-mesh, and its energy is corrected to the usual mesh by the change that r²SCAN shows between the two. In HSE06, where we tested it, that leaves an error of about 2 meV per atom in an insulator, and up to 20 in a metal. Where both functionals give a crystal no moments and a gap of over 0.15 eV, and r²SCAN shows that the coarser mesh displaces its structure, that is corrected in the same way.", "caveats": ["HSEsol keeps HSE06's screening length, which HSE06's authors chose partly by its agreement with 13 solids' measured band gaps, and this crystal may have been among them."]}, "values": {"volume_Å3_per_atom": 12.48, "density_g_per_cm3": 6.43, "formation_energy_eV_per_atom": -3.165, "band_gap_eV": 4.58, "least_direct_gap_eV": 4.58, "magnetic_order": "none"}, "structure": {"origin_choice": 2, "cell": {"a": 6.974, "c": 6.157}, "sites": [["Lu", "4a", 0, 0.75, 0.125], ["V", "4b", 0, 0.25, 0.375], ["O", "16h", 0, 0.0641, 0.2]], "relaxed_in": "HSEsol", "starting_structure": "a measured one from the Crystallography Open Database", "before_relaxation": {"space_group": "I4_1/amd", "origin_choice": 2, "cell": {"a": 7.023, "c": 6.23}, "sites": [["Lu", "4a", 0, 0.75, 0.125], ["V", "4b", 0, 0.25, 0.375], ["O", "16h", 0, 0.0638, 0.2039]]}}, "measured": ["Measured at 298 K: a = 7.023 Å and c = 6.230 Å (Patwe et al., American Mineralogist, 2009; COD 9013518). The relaxed volume is 2.5% smaller. In the measured cell, the relaxed fractional coordinates put every atom within 0.03 Å of its measured place."], "notes_on_the_results": {"notes": ["Relaxed LuVO₄: space group I4_1/amd, 12 atoms in the primitive cell, 12.48 Å³ per atom, 6.43 g/cm³", "Neighbours: Lu has 8 O (4 at 2.24 and 4 at 2.38 Å) [distorted LuO₈ triangular dodecahedron]. V has 4 O at 1.69 Å [VO₄ tetrahedron, angles 101 to 114°]. O has 1 V at 1.69 Å and 2 Lu at 2.24 and 2.38 Å. The shortest Lu–V distance is 3.08 Å, Lu–Lu 3.81 Å and V–V 3.81 Å.", "Formation energy: −3.165 eV per atom, from hcp Lu (space group P6_3/mmc, ferromagnetic in the lowest state that our search found in HSEsol, unlike the real metal), bcc V (space group Im-3m, ferromagnetic in the lowest state that our search found in HSEsol, unlike the real metal) and O₂ molecules.", "Magnetism: no moments.", "r²SCAN had relaxed the crystal to 12.75 Å³ per atom.", "Band gap (HSEsol): 4.58 eV, direct, at Γ. On this structure r²SCAN's gap is 3.47 eV, and direct."]}, "run_times": {"this_calculation": ["r²SCAN single point, 4 runs (12 atoms): from 5 s (3×3×3 k-mesh) to 10 s (256 k-points) on 4 vCPUs, summing to 29 s.", "r²SCAN relaxation (12 atoms, 4×4×4 k-mesh, 5 steps): 8 s on 4 vCPUs (AMD EPYC 9R45).", "HSEsol relaxation (12 atoms, 3×3×3 k-mesh, 5 steps): 72 s on 16 vCPUs (Intel Xeon).", "r²SCAN single point with band energies, 2 runs (12 atoms, 4×4×4 k-mesh): 7 s (bands at 4 k-points) and 9 s (bands at 60 k-points) on 4 vCPUs (AMD EPYC).", "HSEsol single point (12 atoms, 32 k-points): 16 s on 16 vCPUs (AMD EPYC).", "Together these used 27 vCPU-minutes."]}}